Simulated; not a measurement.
{"material": "amorphous SiO₂/largely crystalline HfO₂ with an oxide layer of 75% Lu and 25% Dy", "family": "dipole layers between amorphous silica and largely crystalline hafnia", "design": {"dopant": "Dy", "codopant": "Lu", "share": 75}, "added_cations_1e14_per_cm2": {"Dy": 1.81, "Lu": 5.44}, "method": "Learned potentials made this structure. NEP89 quenched the two films, and PET-MAD relaxed them, and then, with every mass set to 25 u, melted the middle of the stack at 5000 K, held it at 3200 K for 4.5 ps, cooled it to 1400 K in 9 ps and then to 100 K, and relaxed it. r²SCAN in our DFT code at 500 eV (PAW, Γ point, dipole correction) then relaxed it for up to 12 steps, towards 0.12 eV/Å. Atoms tagged 0 stayed where the potentials put them, and those tagged 2 moved as one body. The undoped stacks' and crystalline oxides' values were calculated beforehand in our DFT code, with the same PAW files. A threshold shift is the vacuum step of a blank, which is the same stack with a layer of HfO₂, less this stack's. The learned potential is poor for open 4f shells, so it melted Y in place of Dy, and only the DFT relaxation tells the two apart. There Dy is trivalent, with its 4f electrons held in the core, so their levels are left out of the gap.", "check_against_measurements": "This method missed its check: for six elements, differences between mean shifts were 0.32 V off, where 0.25 was allowed and predicting no change gives 0.44. That supports a large change's direction, and not its size. The other quantities are unchecked. Measured with Dy alone, in other stacks: about −0.25 V from a 1 nm cap, of which an unknown share reached the interface (Van Elshocht et al., Journal of Vacuum Science and Technology B 27, 209, 2009). No measured shift was compared for Lu.", "limits": "There is no silicon channel, gate metal or fixed charge, and the layer was put at the interface by hand. The potentials have no explicit long-range electrostatics. PET-MAD's energies favour large dipoles more than r²SCAN's do, so it probably exaggerates differences between layers. The slab's free faces can set its gap. The melt's height is fixed by an assumed volume for each oxide, which the added thickness mostly repeats.", "note": "This is one small glass. Its step scatters from glass to glass by 0.6 to 1.2 V, depending on the layer, so only the mean of many is a prediction. A state's shares are as our DFT code divides it among the atoms, and another division would give other shares.", "caution": "Some of these results are doubtful; see the notes after them.", "zero_of_the_shifts": "The blank only adds HfO₂ to HfO₂, which should shift nothing, yet its vacuum step lies 0.26 ± 0.05 V from that of the stack with no layer, for an unknown cause. So the zero of these shifts is unsure by about that much, and those from the blank were mostly more negative than the measured ones.", "threshold_shift_of_all_cells_V": {"mean": -0.384, "standard_error": 0.072, "cells": 127, "mean_from_the_stack_with_no_layer": -0.117}, "r2SCAN": {"vacuum_step_hafnia_less_silica_eV": -2.132, "slab_gap_eV": 3.615, "highest_filled_state_shares": {"O": 0.93, "Si": 0.01, "Hf": 0.01, "Dy": 0.0, "Lu": 0.05}, "lowest_empty_state_shares": {"O": 0.47, "Si": 0.0, "Hf": 0.53, "Dy": 0.0, "Lu": 0.0}, "threshold_shift_V": -0.254, "largest_force_left_eV_per_angstrom": 0.075, "dopants": {"Dy": {"effective_coordination_number": 4.81, "oxygen_bond_angstrom": 2.197, "share_of_its_oxygens_on_Si": 0.3, "share_of_its_oxygens_on_Hf": 0.7}, "Lu": {"effective_coordination_number": 5.49, "oxygen_bond_angstrom": 2.227, "share_of_its_oxygens_on_Si": 0.56, "share_of_its_oxygens_on_Hf": 0.63}}, "Si_O_Si_bridges": 39, "oxygens_on_one_Si": 18, "O_O_bonds": 0}, "structure_from_the_learned_potentials": {"cell_angstrom": [10.5, 10.5, 29.0], "elements": "O Si Si Si O O O Si O O O Si Si O Si O Si Si Si O Si O O Si O O O Si Si O O O O O Si O O Si O O Si O O O O Si O O Si O O O O Si O Si O O O Si Si O O Si O O O O O O O O Hf O O Hf O O O O Hf O O Hf Hf O Hf O O O Hf O Hf O O O O O Hf O Hf O O O Hf O O Hf O O Hf Hf O O Hf O O O O Hf Hf O O O O Hf O Hf O O Hf O O O Hf O O O Hf O Hf O O Hf O Dy O Lu Lu Lu Lu O O O Dy O O Lu Lu O O O O O", "tags": "11100011111001000110111001011001110001011000001100101011000001110010000121212211121221122211111221212111221211112122221122111122221211222222112111111111111111111111", "positions_angstrom": [[3.431, 3.69, 12.31], [4.427, 4.457, 11.37], [6.386, 7.404, 9.154], [1.159, 3.825, 5.967], [6.919, 7.622, 5.982], [6.469, 1.469, 6.204], [10.243, 4.185, 9.979], [10.127, 3.947, 11.608], [6.27, 7.173, 18.142], [1.914, 4.208, 17.73], [3.299, 8.788, 11.129], [8.874, 3.632, 6.292], [10.361, 4.846, 8.467], [5.836, 8.355, 12.422], [3.841, 4.795, 5.771], [1.033, 4.197, 7.553], [7.846, 0.888, 6.881], [8.252, 0.964, 9.933], [8.866, 9.222, 14.897], [4.77, 3.497, 5.372], [7.232, 3.088, 11.659], [9.845, 1.065, 9.856], [2.261, 9.783, 13.236], [8.081, 8.376, 6.866], [1.217, 0.791, 8.203], [8.544, 3.922, 12.156], [1.856, 8.238, 7.384], [1.828, 9.16, 11.786], [0.457, 0.011, 9.387], [8.982, 2.022, 6.586], [10.392, 9.069, 8.836], [5.967, 4.006, 11.547], [0.04, 1.124, 15.063], [3.728, 5.466, 19.736], [2.26, 1.358, 7.101], [3.602, 4.779, 7.37], [3.718, 9.927, 8.594], [6.876, 6.705, 14.783], [2.317, 4.683, 5.178], [7.034, 1.892, 12.758], [4.256, 0.67, 15.145], [7.567, 8.204, 8.426], [1.594, 2.268, 5.952], [10.159, 4.002, 5.341], [4.715, 6.122, 5.449], [6.066, 3.047, 6.255], [4.61, 6.073, 11.795], [10.394, 8.622, 14.761], [0.318, 7.854, 7.86], [0.245, 6.421, 8.633], [1.294, 10.269, 10.74], [8.157, 9.908, 6.325], [6.988, 5.225, 20.121], [4.162, 3.597, 8.312], [8.063, 7.802, 15.066], [6.091, 6.799, 11.934], [7.372, 3.883, 5.73], [3.384, 2.216, 7.913], [7.768, 0.681, 8.467], [3.17, 9.232, 7.218], [5.41, 7.195, 6.459], [4.05, 4.142, 9.817], [5.385, 8.46, 9.757], [4.304, 9.577, 10.091], [5.585, 6.609, 7.974], [2.811, 0.039, 6.324], [5.028, 0.252, 10.926], [9.612, 7.793, 6.739], [8.996, 4.578, 7.615], [4.389, 8.449, 6.527], [5.712, 3.369, 7.826], [5.485, 7.487, 15.103], [4.061, 0.079, 23.393], [1.47, 8.859, 20.186], [5.533, 0.08, 22.008], [4.315, 9.917, 20.011], [2.768, 8.837, 23.765], [8.053, 7.078, 21.814], [7.627, 2.418, 10.262], [8.223, 10.231, 13.81], [6.421, 10.387, 12.346], [8.056, 3.579, 21.815], [3.934, 8.218, 19.159], [4.061, 3.58, 23.396], [6.645, 5.332, 22.3], [3.126, 0.384, 18.924], [8.111, 3.524, 19.624], [5.528, 7.081, 22.006], [10.462, 1.829, 23.816], [10.461, 8.831, 23.819], [5.793, 1.885, 17.909], [2.882, 1.446, 14.826], [8.828, 4.646, 16.677], [8.827, 6.086, 18.245], [8.846, 2.867, 15.677], [2.807, 0.08, 21.807], [5.209, 8.828, 23.821], [3.74, 9.724, 15.826], [9.313, 3.579, 23.396], [7.223, 5.455, 15.749], [1.394, 5.334, 22.294], [3.893, 6.168, 17.031], [10.268, 5.9, 15.977], [6.87, 6.605, 10.5], [1.398, 1.832, 22.293], [0.277, 7.083, 22.003], [4.386, 3.052, 18.761], [6.648, 1.83, 22.301], [5.716, 0.041, 18.754], [6.937, 3.663, 17.959], [9.585, 1.309, 17.015], [7.644, 7.167, 19.545], [5.533, 3.581, 22.009], [7.024, 1.901, 20.13], [1.397, 8.832, 22.292], [0.282, 0.081, 22.002], [10.459, 5.331, 23.819], [5.206, 5.331, 23.822], [8.942, 9.809, 16.411], [2.549, 3.732, 19.53], [9.311, 7.08, 23.396], [8.059, 0.074, 21.816], [1.294, 5.31, 20.219], [0.085, 2.505, 12.317], [9.502, 3.287, 18.194], [7.852, 10.455, 19.474], [2.805, 3.582, 21.812], [9.316, 0.078, 23.395], [8.019, 5.332, 23.77], [8.022, 1.832, 23.771], [1.152, 0.203, 19.345], [2.765, 5.336, 23.765], [9.674, 0.792, 19.237], [7.695, 1.07, 17.715], [6.646, 8.83, 22.299], [2.801, 7.089, 21.81], [0.28, 3.582, 22.003], [2.769, 1.833, 23.764], [4.058, 7.082, 23.394], [5.209, 1.83, 23.822], [2.331, 6.974, 19.635], [1.887, 4.805, 14.743], [8.019, 8.829, 23.772], [2.019, 5.727, 16.448], [1.502, 2.022, 20.172], [5.306, 5.156, 18.35], [6.625, 8.876, 20.28], [0.73, 6.664, 13.766], [4.669, 8.093, 17.054], [1.508, 10.104, 15.267], [9.871, 7.768, 17.22], [5.034, 0.015, 13.871], [1.344, 7.234, 17.858], [6.92, 6.218, 13.216], [1.922, 3.06, 13.577], [7.846, 10.331, 10.981], [0.439, 5.006, 12.465], [3.97, 8.446, 13.79], [9.044, 1.873, 13.766], [8.857, 8.689, 18.968], [5.226, 1.532, 16.09], [0.989, 7.847, 12.056], [0.838, 0.114, 17.38], [2.391, 7.443, 14.95]]}, "structure_after_r2SCAN": {"cell_angstrom": [10.5, 10.5, 29.0], "elements": "O Si Si Si O O O Si O O O Si Si O Si O Si Si Si O Si O O Si O O O Si Si O O O O O Si O O Si O O Si O O O O Si O O Si O O O O Si O Si O O O Si Si O O Si O O O O O O O O Hf O O Hf O O O O Hf O O Hf Hf O Hf O O O Hf O Hf O O O O O Hf O Hf O O O Hf O O Hf O O Hf Hf O O Hf O O O O Hf Hf O O O O Hf O Hf O O Hf O O O Hf O O O Hf O Hf O O Hf O Dy O Lu Lu Lu Lu O O O Dy O O Lu Lu O O O O O", "tags": "11100011111001000110111001011001110001011000001100101011000001110010000121212211121221122211111221212111221211112122221122111122221211222222112111111111111111111111", "positions_angstrom": [[3.454, 3.752, 12.319], [4.42, 4.511, 11.344], [6.386, 7.405, 9.142], [1.159, 3.825, 5.967], [6.919, 7.622, 5.982], [6.469, 1.469, 6.204], [10.224, 4.176, 9.955], [10.102, 3.959, 11.568], [6.27, 7.283, 18.012], [1.908, 4.294, 17.593], [3.313, 8.793, 11.134], [8.874, 3.632, 6.292], [10.361, 4.846, 8.467], [5.858, 8.39, 12.371], [3.841, 4.795, 5.771], [1.033, 4.197, 7.553], [7.846, 0.888, 6.881], [8.261, 0.999, 9.918], [8.818, 9.278, 14.825], [4.77, 3.497, 5.372], [7.202, 3.122, 11.616], [9.851, 1.088, 9.846], [2.214, 9.82, 13.168], [8.081, 8.376, 6.866], [1.217, 0.791, 8.203], [8.53, 3.921, 12.143], [1.856, 8.238, 7.384], [1.816, 9.181, 11.725], [0.442, 0.02, 9.364], [8.982, 2.022, 6.586], [10.392, 9.069, 8.836], [5.968, 4.077, 11.494], [-0.008, 1.166, 14.961], [3.718, 5.557, 19.606], [2.26, 1.358, 7.101], [3.602, 4.779, 7.37], [3.718, 9.927, 8.594], [6.826, 6.769, 14.729], [2.317, 4.683, 5.178], [6.968, 1.936, 12.709], [4.209, 0.736, 15.051], [7.567, 8.204, 8.426], [1.594, 2.268, 5.952], [10.159, 4.002, 5.341], [4.715, 6.122, 5.449], [6.066, 3.047, 6.255], [4.6, 6.13, 11.752], [10.34, 8.678, 14.668], [0.318, 7.854, 7.86], [0.245, 6.421, 8.633], [1.325, 10.301, 10.687], [8.157, 9.908, 6.325], [6.931, 5.322, 19.98], [4.162, 3.597, 8.312], [8.014, 7.86, 15.018], [6.092, 6.833, 11.894], [7.372, 3.883, 5.73], [3.384, 2.216, 7.913], [7.768, 0.681, 8.467], [3.17, 9.232, 7.218], [5.41, 7.195, 6.459], [4.023, 4.152, 9.811], [5.387, 8.459, 9.752], [4.31, 9.579, 10.074], [5.585, 6.609, 7.974], [2.811, 0.039, 6.324], [5.021, 0.274, 10.883], [9.612, 7.793, 6.739], [8.996, 4.578, 7.615], [4.389, 8.449, 6.527], [5.712, 3.369, 7.826], [5.434, 7.554, 15.014], [4.021, 0.186, 23.238], [1.432, 8.949, 20.041], [5.494, 0.187, 21.854], [4.262, 10.041, 19.876], [2.729, 8.944, 23.611], [8.014, 7.185, 21.659], [7.63, 2.455, 10.231], [8.167, 10.278, 13.747], [6.405, 10.424, 12.302], [8.017, 3.686, 21.66], [3.915, 8.331, 19.045], [4.021, 3.686, 23.241], [6.606, 5.439, 22.145], [3.07, 0.491, 18.792], [8.077, 3.621, 19.477], [5.489, 7.188, 21.851], [10.422, 1.936, 23.662], [10.422, 8.938, 23.664], [5.766, 1.987, 17.776], [2.831, 1.496, 14.728], [8.786, 4.714, 16.546], [8.8, 6.143, 18.138], [8.819, 2.955, 15.538], [2.768, 0.187, 21.653], [5.169, 8.935, 23.666], [3.692, 9.814, 15.762], [9.273, 3.686, 23.242], [7.128, 5.53, 15.717], [1.355, 5.441, 22.139], [3.842, 6.314, 16.954], [10.219, 5.968, 15.842], [6.887, 6.608, 10.481], [1.359, 1.938, 22.138], [0.238, 7.19, 21.848], [4.363, 3.157, 18.623], [6.609, 1.936, 22.146], [5.664, 0.145, 18.618], [6.918, 3.751, 17.818], [9.549, 1.402, 16.887], [7.628, 7.259, 19.415], [5.493, 3.688, 21.854], [6.974, 2.008, 19.977], [1.358, 8.939, 22.137], [0.242, 0.188, 21.848], [10.42, 5.438, 23.664], [5.167, 5.438, 23.667], [8.902, 9.878, 16.33], [2.541, 3.826, 19.381], [9.271, 7.187, 23.241], [8.02, 0.18, 21.661], [1.273, 5.418, 20.068], [0.088, 2.526, 12.249], [9.468, 3.37, 18.048], [7.816, 10.543, 19.321], [2.766, 3.689, 21.657], [9.276, 0.184, 23.24], [7.98, 5.439, 23.615], [7.982, 1.939, 23.616], [1.095, 0.295, 19.22], [2.726, 5.443, 23.61], [9.621, 0.906, 19.118], [7.655, 1.156, 17.569], [6.607, 8.937, 22.144], [2.762, 7.196, 21.655], [0.241, 3.689, 21.849], [2.73, 1.94, 23.61], [4.018, 7.189, 23.239], [5.17, 1.936, 23.667], [2.323, 7.068, 19.477], [1.864, 4.872, 14.648], [7.98, 8.936, 23.617], [1.994, 5.826, 16.329], [1.459, 2.126, 20.027], [5.293, 5.262, 18.201], [6.597, 8.975, 20.134], [0.685, 6.71, 13.676], [4.667, 8.222, 16.959], [1.471, 10.154, 15.182], [9.822, 7.826, 17.1], [4.988, 0.05, 13.798], [1.298, 7.328, 17.725], [6.904, 6.242, 13.182], [1.893, 3.114, 13.509], [7.857, 10.382, 10.979], [0.41, 5.029, 12.409], [3.935, 8.483, 13.66], [9.013, 1.904, 13.654], [8.848, 8.774, 18.856], [5.177, 1.632, 15.965], [0.957, 7.876, 11.955], [0.796, 0.221, 17.269], [2.352, 7.508, 14.835]]}, "notes_on_the_results": {"known_limit": "Where our DFT code holds a lanthanide's 4f shell in the core, it uses pslibrary's PAW files with an added f projector. That projector was set by agreement with VASP, so a repeat in VASP isn't wholly independent. "}, "run_times": ["melt and quench of 2 cells with the learned potential PET-MAD, 64 runs (164 atoms): 2,667 to 5,602 s each on 4 vCPUs (AMD EPYC, Intel Xeon).", "r²SCAN relaxation in our DFT code, 127 runs (164 atoms): 112 to 2,844 s each on 16 vCPUs (AMD EPYC, Intel Xeon).", "HSE06 single point in our DFT code, 4 runs (164 atoms): 563 to 2,771 s each on 16 vCPUs (AMD EPYC, Intel Xeon)."]}